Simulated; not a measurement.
{"formula": "TiNbCu2Si4", "space_group": "P4mm", "property": "Bader charges", "method": {"name": "r²SCAN, with Bader's analysis of the density", "program": "our DFT code", "known_error": "In our tests on over 100 crystals, our DFT code's and VASP's mean charges of an element differed by 0.01 e in the median, and by about 0.3 e at most, in perchlorates, where our DFT code's match a calculation with all the electrons."}, "notes": ["Sites are numbered by element in the order of the structure's list, and are given only where an element's atoms differ by 0.05 e or more.", "A Bader charge is not an oxidation state: in a salt it's usually smaller, and in an alloy it also counts how the atoms share the space.", "Our own script averages the atoms' charges, and gives any maximum of the density on a bond between two like atoms of a non-metal or metalloid to those atoms.", "Electrons between the atoms, as in an electride, count as an atom's unless the density has a maximum there."], "values": {"mean_charges_e": {"Ti": 1.3, "Nb": 1.0, "Cu": -0.24, "Si": -0.46}, "charges_of_unlike_sites_e": {"Si1": -0.44, "Si2": -0.53, "Si3": -0.43}, "mean_basin_volumes_Å3": {"Ti": 9.8, "Nb": 14.0, "Cu": 11.9, "Si": 15.7}}, "structure": {"cell": {"a": 3.564, "c": 8.679}, "sites": [["Ti", "1a", 0, 0, 0], ["Nb", "1b", 0.5, 0.5, 0.4565], ["Cu", "2c", 0.5, 0, 0.7366], ["Si", "1a", 0, 0, 0.5528], ["Si", "1b", 0.5, 0.5, 0.9217], ["Si", "2c", 0.5, 0, 0.2257]], "relaxed_in": "r²SCAN", "starting_structure": "a calculated one from the Open Quantum Materials Database"}, "ground_state": {"method": "r²SCAN", "program": "our DFT code", "energy_above_hull_meV_per_atom": 0, "magnetic_order": "none"}, "run_times": {"this_property": ["Our DFT code, r²SCAN single point with Bader charges (8 atoms, 784 k-points): 31 s on 4 vCPUs (AMD EPYC)."]}}